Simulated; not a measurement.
{"formula": "YCrO3", "space_group": "Pnma", "property": "dielectric response", "method": {"name": "r²SCAN+U (U = 1 eV on Cr) finite displacements for the vibrations and the Born charges, by forces and Berry phases, and HSE06 perturbation theory for the electronic permittivity, at 0 K, in its magnetic order", "program": "dft", "known_error": "In our tests of this method on magnetic insulators in which HSE06 gave a value, most of them with a U, the electronic permittivity was typically 5% from the measured one (12 crystals, whose mean errors reached 10%), and the static one typically 7% (15, many measured at room temperature, whose mean errors reached 21%)."}, "notes": ["The indices and the reflectance, at normal incidence, hold well below the gap and above the vibrations, and the polarisability is by Clausius and Mossotti's relation. A single permittivity is a mean over directions, and the single index and the reflectance follow from the mean electronic permittivity. The principal indices are listed lowest first, and the birefringence is their spread.", "Tensors have x along a and y in the plane of a and b, and a Born tensor is that of the atom at its site's listed position, with a row for each direction of the field. An element's sites are numbered in the structure's order.", "The listed frequencies are harmonic, at Γ and transverse, with each degenerate set given once. Stability away from Γ wasn't calculated.", "The remaining notes are on the crystal's structure and ground state.", "In our tests on oxides, the gap in r²SCAN with a U missed measured ones by 0.5 eV on average, and was about as often too wide as too narrow.", "r²SCAN+U can choose the wrong magnetic order, or give one to a crystal that really has none."], "caution": "Some of these results are doubtful; see the notes after them.", "structure": {"cell": {"a": 5.532, "b": 7.548, "c": 5.246}, "sites": [["Y", "4c", 0.0671, 0.25, 0.4822], ["Cr", "4a", 0, 0, 0], ["O", "4c", 0.4638, 0.25, 0.6065], ["O", "8d", 0.1984, 0.5545, 0.6937]], "relaxed_in": "r²SCAN+U (U = 1 eV on Cr)", "starting_structure": "a calculated one from the Materials Project"}, "values": {"static_permittivity": 15.9, "electronic_permittivity": 4.6, "ionic_permittivity": 11.3, "refractive_index": 2.14, "principal_refractive_indices": [2.128, 2.143, 2.162], "birefringence": 0.034, "reflectance_below_the_gap": 0.132, "electronic_polarisability_Å3_per_formula_unit": 7.13, "static_permittivity_tensor": [[14.6, 0, 0], [0, 16.6, 0], [0, 0, 16.4]], "electronic_permittivity_tensor": [[4.67, 0, 0], [0, 4.53, 0], [0, 0, 4.59]], "born_charges_e": [{"site": "Y", "mean": 3.89, "tensor": [[3.97, 0, 0.16], [0, 3.69, 0], [0.22, 0, 4.02]]}, {"site": "Cr", "mean": 3.37, "tensor": [[3.47, -0.1, -0.06], [-0.15, 3.36, -0.18], [0.24, 0.24, 3.27]]}, {"site": "O1", "mean": -2.43, "tensor": [[-1.86, 0, -0.35], [0, -3.22, 0], [-0.3, 0, -2.2]]}, {"site": "O2", "mean": -2.42, "tensor": [[-2.79, 0.16, 0.62], [0.14, -1.91, -0.05], [0.63, -0.1, -2.54]]}], "infrared_active_frequencies_cm-1": [155, 171, 186, 206, 210, 237, 286, 329, 335, 339, 354, 369, 379, 382, 406, 428, 446, 466, 485, 521, 523, 541, 559, 564, 566], "permittivity_that_each_adds": [0.14, 0.04, 1.84, 2.02, 0.51, 0.94, 0.08, 0.04, 0.34, 0.03, 0.41, 0.03, 0.12, 0.08, 1.2, 0.2, 0.76, 0.93, 0.4, 0.01, 0.0, 0.36, 0.48, 0.24, 0.07], "other_optical_frequencies_cm-1": [112, 146, 150, 169, 180, 185, 195, 218, 257, 264, 279, 300, 315, 329, 339, 372, 381, 404, 421, 429, 476, 486, 495, 535, 540, 554, 556, 564, 567, 678, 684, 704], "highest_polar_longitudinal_frequency_cm-1": 730}, "measured": ["Measured: static permittivity 21.7 (polycrystal, impedance spectroscopy)."], "ground_state": {"method": "r²SCAN+U", "program": "dft", "energy_above_hull_meV_per_atom": 0, "magnetic_order": "antiferromagnetic"}, "notes_on_the_results": {"notes": ["Perturbation theory here doesn't take r²SCAN with spin, so the electronic permittivity is HSE06's, on the same structure. The field's k-mesh was a little too coarse. So HSE06's response is corrected by half of the change that PBEsol+U shows from that mesh to a converged one, since HSE06's electronic permittivity changed by about that share in our tests. Uncorrected, the mean electronic permittivity is 4.58.", "Of the 11.3 that the ions add to the mean permittivity, 2.02 comes from the vibration at 206 cm⁻¹ (kinetic energy 47% Y, 29% O and 24% Cr), 1.84 from that at 186 cm⁻¹ (48% O, 27% Y and 25% Cr) and 1.20 from that at 406 cm⁻¹ (53% O and 45% Cr). The lowest vibration that adds 0.1 or more is at 155 cm⁻¹ (77% Y and 17% Cr), and adds 0.14. The polar vibrations' mean frequency, weighted by what each adds and taken over inverse squares, is 259 cm⁻¹.", "The lowest optical vibration's kinetic energy is 73% Y, 17% O and 11% Cr, and the highest one's 100% O.", "The structure's symmetry forbids piezoelectricity.", "For comparison, the crystal was relaxed again and calculated wholly in PBEsol, with a U of 2.8 eV on Cr. Its volume there is 1.3% smaller. That gives a mean electronic permittivity of 5.47 and a static one of 16.8, with the lowest vibration at 108 cm⁻¹. That relaxation, and any run in PBEsol with phonons or Berry phases, count in this record's times, but not in its values."]}, "run_times": {"this_property": ["r²SCAN+U finite-difference Γ-point phonons with their ground state (20 atoms, 54 k-points, spin-polarised): 7.2 min on 16 vCPUs (AMD EPYC).", "r²SCAN+U single point with Berry-phase polarisation (20 atoms, 60 k-points, spin-polarised): 73 s on 4 vCPUs (AMD EPYC).", "r²SCAN+U single point with Berry-phase polarisation, 17 runs (20 atoms, 60 k-points, spin-polarised): 49 to 71 s each on 16 vCPUs, summing to 17 min.", "HSE06 single point (20 atoms, 18 k-points, spin-polarised): 49 s on 16 vCPUs (Intel Xeon).", "HSE06 DFPT permittivity and Born charges with their ground state (20 atoms, 18 k-points, spin-polarised): 13 min on 16 vCPUs (AMD EPYC).", "PBEsol+U single point (20 atoms, 54 k-points, spin-polarised): 14 s on 4 vCPUs (AMD EPYC).", "PBEsol+U single point, 2 runs (20 atoms, 200 k-points, spin-polarised): 11 to 14 s each on 16 vCPUs (AMD EPYC).", "PBEsol+U single point with band energies, 4 runs (20 atoms, 200 k-points, spin-polarised): from 13 s (bands at 51 k-points) to 23 s (bands at 101 k-points) on 16 vCPUs (AMD EPYC), summing to 70 s.", "PBEsol+U DFPT permittivity and Born charges with their ground state, 2 runs (20 atoms, spin-polarised): 42 s (18 k-points) and 3.6 min (72 k-points, 288-point k-mesh for the field's response in a reduced basis) on 16 vCPUs (AMD EPYC).", "PBEsol+U relaxation (20 atoms, 54 k-points, spin-polarised, 6 steps): 7 s on 16 vCPUs (AMD EPYC).", "PBEsol+U DFPT Γ-point phonons, permittivity and Born charges with their ground state (20 atoms, 72 k-points, 288-point k-mesh for the field's response in a reduced basis, spin-polarised): 18 min on 16 vCPUs (AMD EPYC).", "Together these used 17 vCPU-hours."]}}